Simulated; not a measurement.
{"formula": "Ag5Br6", "space_group": "C2/m", "property": "orbital make-up of the electronic states", "method": {"name": "r²SCAN+rVV10, with Löwdin's projections of the states", "program": "our DFT code", "known_error": "In our tests on 61 crystals, our DFT code and VASP agreed within 0.05 eV on a centre and 1 point on a share nine times in ten, but another choice of orbitals often changes a share by 10 to 60% of itself, and typically moves a centre by 0.1 eV, or by 0.3 for an early metal's d and 0.7 for a metal's p."}, "notes": ["Our DFT code projects the states on free atoms' orbitals, made orthogonal by Löwdin's method, and our own script averages over energy, so counts and shares are approximate.", "A shell's centre is the mean energy of the middle 80% of its filled states, over all its element's atoms, and its marks are the means around their 10% and 90% points. Its count includes its share of the bonds, so a formally empty shell has one too.", "Energies are from the Fermi level, and states are counted down to −12 eV, or −17 for Br 4p. A shell may have gaps between its marks, so its centre is a mean and needn't be a level. Weight in a distant band can pull a mark far out, and the centre too.", "Densities of states are of both spins, and are converged to about 5%, except beside narrow peaks and in dips. Those at the Fermi level are averaged over about 0.1 eV, so beside a steep edge they take in its tail.", "The rest of the states lies in shells that aren't named, such as most elements' outer s, or in no orbital, as between the atoms. Most metals' empty p shells aren't projected on, so their neighbours' counts and shares take in part of that weight.", "These states are calculated without spin–orbit coupling, which would split Br 4p."], "caution": "The crystal's structure or ground state is in some doubt; see the notes after the results.", "values": {"filled_shells": {"Ag 4d": {"electrons_per_atom": 9.9, "centre_eV": -2.77, "lower_mark_eV": -4.2, "upper_mark_eV": -1.3}, "Br 4p": {"electrons_per_atom": 5.5, "centre_eV": -2.83, "lower_mark_eV": -4.6, "upper_mark_eV": -0.6}}, "states_at_the_fermi_level_per_eV_per_atom": 0.37, "mean_states_per_eV_per_atom_in_ranges_from_the_fermi_level": {"−1.5 to 0 eV": 0.88, "−0.3 to 0 eV": 0.85, "0 to 0.3 eV": 0.29, "0 to 1.5 eV": 0.061}, "shares_at_the_fermi_level_percent": {"Br 4p": 61, "Ag 4d": 38, "the rest": 1}, "states_at_the_fermi_level_per_eV_per_atom_of_its_element": {"Ag 4d": 0.31, "Br 4p": 0.41}}, "structure": {"cell": {"a": 7.075, "b": 11.697, "c": 7.077, "beta": 112.75}, "sites": [["Ag", "2a", 0, 0, 0], ["Ag", "4g", 0, 0.3316, 0], ["Ag", "4h", 0, 0.1689, 0.5], ["Br", "4i", 0.2465, 0, 0.7487], ["Br", "8j", 0.2521, 0.1648, 0.2519]], "relaxed_in": "r²SCAN+rVV10", "starting_structure": "a calculated one from the Alexandria database"}, "ground_state": {"method": "r²SCAN+rVV10", "program": "our DFT code", "energy_above_hull_meV_per_atom": 0, "magnetic_order": "none"}, "notes_on_the_results": {"notes": ["Within 1.5 eV of the Fermi level the density of states, per eV and atom and averaged over about 0.1 eV, is highest (1.05) at −0.70 eV. Within 1.5 eV of the Fermi level it is lowest (0.000) at +1.20 eV.", "The remaining notes are on the crystal's structure and ground state.", "By the formula's charges, there are holes on its Ag or its anions, which r²SCAN+rVV10 may spread too far. So the real crystal may have moments or a gap, as most other salts with such holes do in our calculations."]}, "run_times": {"this_property": ["Our DFT code, r²SCAN+rVV10 single point with density of states (11 atoms, 6×6×6 k-mesh, 1,440-point k-mesh for the density of states): 77 s on 16 vCPUs (Intel Xeon)."]}}